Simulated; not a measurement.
{"formula": "ZrFeCo2", "space_group": "R-3m", "property": "magnetocrystalline anisotropy and orbital moments", "method": {"name": "r²SCAN with spin–orbit coupling, in the projected form, by second variation, summed by tetrahedra, without the spins' canting", "program": "dft", "known_error": "On 20 ferromagnetic metals in our tests, given their measured structures and orders, it had the measured easy direction for 16 and the anisotropy constant within a factor of two for 10, but another order can reverse its sign. r²SCAN has no unique form for spins that can tilt. On 60 random magnets with small cells, in the DFT code but with smearing, older PAW data and coarser k-meshes, the spin–orbit part in its multicollinear form, which we trust less, differed from the projected form's by a median of 21%, and had the other sign for 6."}, "notes": ["The anisotropy is for 0 K, and includes the dipolar energy. We haven't tested the orbital moments against measurements.", "An element's sites are numbered as they come in the structure.", "The remaining notes are on the crystal's structure and ground state.", "r²SCAN puts the magnetic metals Cr, Fe and Co too low in energy beside many of their compounds, so one that has been made can seem unstable, most of all where that element is among its competing phases.", "r²SCAN can give a metal moments that are too large, or that the real one lacks, and can choose the wrong order."], "caution": "Some of these results are doubtful; see the notes after them.", "structure": {"cell": {"a": 4.944, "c": 23.235}, "sites": [["Zr", "3a", 0, 0, 0], ["Zr", "6c", 0, 0, 0.1409], ["Fe", "3b", 0, 0, 0.5], ["Fe", "6c", 0, 0, 0.3343], ["Co", "18h", 0.1646, 0.8354, 0.2497]], "relaxed_in": "r²SCAN", "starting_structure": "a calculated one from the Alexandria database"}, "values": {"anisotropy_constant_MJ_per_m3": 0.1, "anisotropy_energy_meV_per_magnetic_atom": 0.012, "easy_axis": "c", "direction_is_clear_of_the_k_point_error": false, "spin_magnetisation_T": 0.97, "orbital_moments_μB": {"spins along c": {"Zr1": -0.031, "Zr2": -0.035, "Fe1": 0.065, "Fe2": 0.065, "Co": 0.09}, "spins along a": {"Zr1": -0.043, "Zr2": -0.027, "Fe1": 0.049, "Fe2": 0.059, "Co": 0.083}}}, "ground_state": {"method": "r²SCAN", "program": "dft", "energy_above_hull_meV_per_atom": 75, "magnetic_order": "ferrimagnetic"}, "notes_on_the_results": {"notes": ["Spin–orbit coupling is added to the collinear state by second variation. In r²SCAN the spin moments within atomic spheres are Zr1 −0.56, Zr2 −0.49, Fe1 2.60, Fe2 2.78, Co 1.54 μB. The magnetic atoms are taken to be those of Fe1, Fe2 and Co.", "The easy axis comes out as c. Spins at right angles to it, along a, cost 0.0118 meV per magnetic atom more, so K = 0.104 MJ/m³, to within about 0.124 from the k-points and how they are summed. K is too near its error, so which direction is easier isn't settled.", "In meV per magnetic atom, the energy along a less that along c is made of +0.0177 from spin–orbit coupling in second variation with smearing, −0.0282 from removing the smearing and +0.0224 from the dipolar fields between the atoms (without a sample's shape). Half the change in each element's spin–orbit energy is Zr −0.0047, Fe −0.0158, Co +0.0393. That splits what two elements cause together equally between them, and would add up to the first part if second order were exact. The shares leave out what removing the smearing adds, so they are at best a rough guide to which element causes the anisotropy.", "Orbital moments are means over a site's atoms, projected on orthogonalised (Löwdin) atomic orbitals, in second variation, and positive where parallel to the atom's spin.", "The anisotropy field 2|K|/M would be 0.270 T and the hardness 0.37, but no field, magnetic hardness or energy product is given as a value, since K's sign isn't settled.", "The elements' parts nearly cancel, so second variation may be far off a self-consistent result.", "The dipolar part is summed over the spin density of the run without spin–orbit coupling. It leaves out each atom's field on itself, taking an atom to be all the points that lie nearest to it. With touching spheres as the atoms, it would be +0.0231 meV per magnetic atom, in place of +0.0224.", "In its projected form, r²SCAN sees the spin density only along the direction that is being tested, so a tilt of the spins away from that direction has no exchange field. Symmetry lets the spins cant when they lie along some of these directions. The projected form leaves out the energy of that canting, which can exceed the whole anisotropy, and reverse its sign.", "The finest k-mesh has 6,912 points. The directions' energies are summed on it by tetrahedra, which have no smearing but converge more slowly with the k-mesh. The density, the spin and orbital moments and the elements' shares have a Gaussian smearing of 0.1 eV. The PAW data and the cutoff, of 561 eV, are the defaults of the DFT code."]}, "run_times": {"this_property": ["r²SCAN single point (12 atoms, 256 k-points, spin-polarised): 32 s on 4 vCPUs (Intel Xeon).", "NumPy and SciPy, dipolar sum over the spin density: 8 s on 4 vCPUs (Intel Xeon).", "r²SCAN single point with force-theorem magnetic anisotropy, continued from the converged state, 2 runs (12 atoms, 256 k-points, spin-polarised): 6.0 min (2,048-point k-mesh for the non-self-consistent bands) and 14 min (6,912-point k-mesh for the non-self-consistent bands) on 4 vCPUs (Intel Xeon).", "Together these used 81 vCPU-minutes."]}}